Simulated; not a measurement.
{"formula": "Ag2FeTeO6", "space_group": "P2_1/c", "property": "magnetic moments under pressure", "method": {"name": "r²SCAN+U (U = 2.5 eV on Fe), from cells of slightly less and more volume with the shape and atoms relaxed, at 0 K", "program": "dft", "known_error": "In our tests of r²SCAN on three strongly magnetic metals, the net moment's fall with pressure was within 12% of the measured one in two of them, but three times too small in YFe₂, and in 29 crystals whose d ln m/d ln V was 1 or more, another meta-GGA found no magnetic order in half, and typically differed by a factor of two in the rest."}, "notes": ["The values leave out spin–orbit coupling.", "The remaining notes are on the crystal's structure and ground state.", "r²SCAN+U can choose the wrong magnetic order, or give one to a crystal that really has none."], "caution": "The crystal's structure or ground state is in some doubt; see the notes after the results.", "structure": {"cell": {"a": 5.475, "b": 5.462, "c": 9.401, "beta": 125.55}, "sites": [["Ag", "4e", 0.2514, 0.0075, 0.7496], ["Fe", "2a", 0, 0, 0], ["Te", "2d", 0.5, 0, 0.5], ["O", "4e", 0.1696, 0.1728, 0.4801], ["O", "4e", 0.2972, 0.0148, 0.253], ["O", "4e", 0.3086, 0.6889, 0.4801]], "relaxed_in": "r²SCAN+U (U = 2.5 eV on Fe)", "starting_structure": "a calculated one from the Alexandria database"}, "values": {"log_moment_slope_with_log_volume": 0.09, "hydrostatic_bulk_modulus_GPa": 168}, "ground_state": {"method": "r²SCAN+U", "program": "dft", "energy_above_hull_meV_per_atom": 77, "magnetic_order": "ferrimagnetic"}, "notes_on_the_results": {"notes": ["With 2% less and more volume (steps of 0.02 in ln V), and the shape and atoms relaxed, in the same magnetic order, the pressure changes by +3.54 and −3.17 GPa, which is a bulk modulus of 168 GPa. Each 1% of volume changes a by 0.40%, b by 0.43% and c by 0.27%, and the angles too.", "The integral of the spin density's size, which is 0.57 μB per atom, changes by −0.18% when squeezed and by +0.19% when stretched, so d ln m/d ln V is 0.09. The net moment doesn't change.", "The remaining notes are on the crystal's structure and ground state.", "In its magnetic order, a distortion strains the crystal by up to 0.2% and shifts atoms by up to 0.03 Å, which is averaged out in the structure that is given.", "The crystal comes out as a metal with its U, which suits insulators: a U favours moments, and an order of charges or orbitals that would open a gap can be missed."]}, "run_times": {"this_property": ["r²SCAN+U relaxation in a fixed cell, 9 runs (20 atoms, 392 k-points, spin-polarised): from 92 s (2 steps) to 4.7 min (6 steps) on 16 vCPUs (AMD EPYC), summing to 27 min."]}}